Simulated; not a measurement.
{"material": "amorphous SiO₂/largely crystalline HfO₂ with an oxide layer of 50% Ba and 50% La, at 3.6×10¹⁴ cations/cm²", "family": "thinner and thicker dipole layers between amorphous silica and largely crystalline hafnia", "design": {"dopant": "La", "codopant": "Ba", "share": 50, "cations": 4}, "added_cations_1e14_per_cm2": {"Ba": 1.81, "La": 1.81}, "method": "Learned potentials made this structure. NEP89 quenched the two films, and PET-MAD relaxed them, and then, with every mass set to 25 u, melted the middle of the stack at 5000 K, held it at 3200 K for 4.5 ps, cooled it to 1400 K in 9 ps and then to 100 K, and relaxed it. r²SCAN at 500 eV (PAW, Γ point, dipole correction) then relaxed it for up to 12 steps, towards 0.12 eV/Å. Atoms tagged 0 stayed where the potentials put them, and those tagged 2 moved as one body. The undoped stacks' and crystalline oxides' values were calculated beforehand in the DFT code, with the same PAW files. A threshold shift is the vacuum step of a blank, which is the same stack with a layer of HfO₂, less this stack's. The blank's layer has as many cations as this one. What HSE06 adds to the blank is taken from a blank with eight. No cell was tested for whether bonds still join the silica to the hafnia.", "check_against_measurements": "At this dose the method failed its check. With La, Al and Y, mean shifts from the blank were 0.165 V off, where predicting no shift gives 0.166, though the three came out in the measured order. From the stack with no layer, which wasn't the check's zero, they were 0.05 V off. The measured values were interpolated or scaled from other doses, and the other elements and quantities are unchecked at this one. No measured shift was compared for Ba. Measured with La alone, in other stacks: −55 mV for each 10¹⁴/cm² (Suarez-Segovia et al., IEEE Electron Device Letters), and −0.35 V from a cap of unknown dose (Sato et al., VLSI Symposium 2008).", "limits": "There is no silicon channel, gate metal or fixed charge, and the layer was put at the interface by hand. The potentials have no explicit long-range electrostatics. PET-MAD's energies favour large dipoles more than r²SCAN's do, so it probably exaggerates differences between layers. The slab's free faces can set its gap. The melt's height is fixed by an assumed volume for each oxide, which the added thickness mostly repeats.", "note": "This is one small glass. Its step scatters from glass to glass by 0.6 to 1.2 V, depending on the layer, so only the mean of many is a prediction. A state's shares are as the DFT code divides it among the atoms, and another division would give other shares.", "zero_of_the_shifts": "The blank only adds HfO₂ to HfO₂, which should shift nothing, yet its vacuum step lies 0.21 ± 0.05 V from that of the stack with no layer, for an unknown cause. So the zero of these shifts is unsure by about that much, and those from the blank were mostly more negative than the measured ones.", "threshold_shift_of_all_cells_V": {"mean": -0.642, "standard_error": 0.069, "cells": 128, "mean_from_the_stack_with_no_layer": -0.429}, "r2SCAN": {"vacuum_step_hafnia_less_silica_eV": -0.029, "slab_gap_eV": 4.289, "highest_filled_state_shares": {"Si": 0.0, "O": 0.96, "Hf": 0.04, "Ba": 0.0, "La": 0.0}, "lowest_empty_state_shares": {"Si": 0.29, "O": 0.68, "Hf": 0.02, "Ba": 0.01, "La": 0.01}, "threshold_shift_V": -0.659, "largest_force_left_eV_per_angstrom": 0.071, "dopants": {"Ba": {"effective_coordination_number": 4.99, "oxygen_bond_angstrom": 2.658, "share_of_its_oxygens_on_Si": 0.55, "share_of_its_oxygens_on_Hf": 0.64}, "La": {"effective_coordination_number": 4.94, "oxygen_bond_angstrom": 2.38, "share_of_its_oxygens_on_Si": 0.6, "share_of_its_oxygens_on_Hf": 0.5}}, "Si_O_Si_bridges": 44, "oxygens_on_one_Si": 8, "O_O_bonds": 0}, "structure_from_the_learned_potentials": {"cell_angstrom": [10.5, 10.5, 28.0], "elements": "Si O O O O O O O O O Si O Si O O Si Si Si O O O O Si O O O O O Si O O Si O O O Si Si O O O O O O O O Si O Si O O Si Si Si O Si Si Si Si O O Si O O Si O O O Si O O Si O O O Hf Hf Hf O O Hf Hf O O O O Hf O O O Hf O O Hf O O O Hf O O Hf Hf Hf O Hf O O O O Hf O Hf O O O Hf Hf O O O O Hf O Hf O Hf O O O O Hf O O O O O O O Hf O O O O Hf Hf O O Ba O O La O La Ba", "tags": "101111111000101100001001001001001111110001001000101111111000110011000111211211111111222211121212121221211221222221112122212122121222112111211222111111111", "positions_angstrom": [[6.952, 4.13, 11.461], [1.604, 3.578, 8.657], [9.3, 1.368, 9.667], [10.225, 3.532, 10.591], [8.073, 5.254, 11.798], [7.962, 9.759, 9.994], [7.094, 9.842, 12.696], [5.935, 4.668, 10.3], [5.441, 9.412, 10.645], [5.848, 6.997, 9.02], [1.526, 3.075, 7.124], [8.261, 9.441, 5.392], [9.245, 2.285, 11.008], [1.726, 1.472, 7.058], [9.808, 7.089, 11.915], [2.372, 6.53, 10.634], [8.939, 3.014, 6.039], [4.393, 4.19, 7.066], [9.164, 0.213, 7.516], [5.529, 4.785, 6.007], [4.173, 1.15, 10.665], [5.599, 0.946, 6.221], [9.341, 0.075, 5.898], [1.891, 7.453, 11.916], [7.541, 5.536, 7.577], [2.897, 3.779, 6.46], [4.921, 10.381, 14.1], [0.413, 10.182, 5.636], [8.28, 0.438, 8.836], [1.64, 5.132, 10.831], [4.138, 5.215, 8.298], [7.196, 8.347, 6.025], [3.998, 2.666, 12.999], [7.231, 7.69, 11.482], [0.39, 9.021, 10.398], [0.413, 8.286, 11.857], [1.632, 8.86, 9.355], [5.81, 2.66, 15.144], [1.435, 9.415, 7.876], [3.192, 10.084, 5.988], [8.231, 4.339, 5.335], [0.3, 9.11, 13.182], [5.116, 2.912, 7.761], [6.744, 0.899, 8.551], [8.575, 6.668, 9.583], [7.1, 5.345, 6.017], [7.702, 2.66, 7.062], [7.386, 6.855, 8.521], [2.892, 9.514, 10.121], [7.171, 6.848, 5.337], [1.277, 3.664, 10.234], [4.976, 5.753, 9.585], [3.228, 1.705, 11.913], [7.704, 2.821, 10.946], [4.315, 10.238, 9.847], [8.436, 6.677, 11.184], [6.959, 9.266, 11.18], [1.708, 10.411, 6.62], [7.702, 8.119, 7.554], [9.097, 1.572, 5.247], [6.225, 9.476, 14.072], [4.421, 4.845, 14.376], [4.488, 10.1, 8.217], [6.295, 1.896, 7.359], [1.919, 7.256, 9.266], [2.382, 0.624, 12.736], [5.653, 8.899, 6.042], [4.717, 10.113, 6.608], [10.487, 3.394, 6.549], [2.164, 2.689, 11.151], [5.144, 3.438, 13.923], [3.963, 6.329, 10.707], [4.721, 6.028, 22.753], [0.097, 0.606, 17.007], [1.7, 6.174, 17.165], [6.16, 9.531, 21.226], [4.046, 4.296, 18.814], [6.263, 3.854, 12.849], [5.77, 9.555, 19.158], [9.511, 0.718, 18.695], [4.581, 7.774, 18.791], [3.271, 9.288, 18.45], [5.382, 0.643, 17.16], [5.264, 4.4, 17.226], [2.279, 6.03, 22.702], [0.91, 2.53, 21.221], [9.972, 9.53, 22.753], [5.045, 0.781, 20.935], [5.888, 6.052, 19.18], [6.404, 2.527, 17.081], [2.744, 0.913, 17.25], [10.294, 7.78, 20.938], [6.85, 9.738, 17.345], [5.046, 7.779, 20.94], [6.958, 5.909, 15.664], [10.295, 4.281, 20.937], [1.623, 9.715, 17.261], [2.279, 2.53, 22.694], [8.522, 9.355, 18.433], [8.826, 4.278, 22.33], [6.163, 2.53, 21.231], [7.128, 5.502, 17.614], [9.972, 6.029, 22.753], [9.875, 7.768, 18.787], [7.881, 1.086, 17.51], [5.045, 4.279, 20.939], [2.321, 0.778, 20.739], [9.694, 1.69, 12.407], [0.911, 6.031, 21.227], [2.28, 9.534, 22.7], [3.573, 4.277, 22.327], [7.53, 2.532, 22.709], [7.573, 4.275, 20.746], [7.272, 9.486, 15.331], [1.53, 2.476, 17.39], [5.077, 6.51, 15.39], [7.573, 0.785, 20.746], [5.628, 2.48, 19.042], [7.572, 7.78, 20.745], [4.72, 9.529, 22.75], [3.573, 0.778, 22.325], [0.279, 2.331, 18.987], [6.16, 6.028, 21.229], [7.902, 3.752, 17.493], [3.574, 7.778, 22.328], [7.53, 9.533, 22.7], [0.473, 9.624, 19.132], [2.323, 4.281, 20.74], [0.651, 6.208, 19.045], [8.825, 7.779, 22.329], [9.974, 2.528, 22.75], [10.294, 0.779, 20.935], [5.66, 7.837, 17.096], [3.359, 6.229, 18.616], [4.721, 2.527, 22.753], [2.428, 4.276, 17.332], [1.125, 2.557, 15.398], [4.174, 0.78, 18.765], [7.53, 6.031, 22.702], [0.569, 5.641, 15.664], [8.615, 6.772, 17.688], [2.323, 7.779, 20.744], [0.91, 9.53, 21.225], [8.826, 0.779, 22.329], [0.53, 7.973, 17.112], [3.17, 6.989, 15.906], [1.821, 4.465, 13.921], [1.769, 9.73, 15.303], [3.133, 2.53, 18.952], [3.121, 9.101, 13.71], [5.512, 7.931, 14.05], [0.228, 0.795, 14.275], [9.206, 7.194, 15.089]]}, "structure_after_r2SCAN": {"cell_angstrom": [10.5, 10.5, 28.0], "elements": "Si O O O O O O O O O Si O Si O O Si Si Si O O O O Si O O O O O Si O O Si O O O Si Si O O O O O O O O Si O Si O O Si Si Si O Si Si Si Si O O Si O O Si O O O Si O O Si O O O Hf Hf Hf O O Hf Hf O O O O Hf O O O Hf O O Hf O O O Hf O O Hf Hf Hf O Hf O O O O Hf O Hf O O O Hf Hf O O O O Hf O Hf O Hf O O O O Hf O O O O O O O Hf O O O O Hf Hf O O Ba O O La O La Ba", "tags": "101111111000101100001001001001001111110001001000101111111000110011000111211211111111222211121212121221211221222221112122212122121222112111211222111111111", "positions_angstrom": [[6.862, 4.115, 11.393], [1.604, 3.578, 8.657], [9.304, 1.386, 9.634], [10.106, 3.691, 10.408], [7.942, 5.256, 11.814], [7.966, 9.744, 9.958], [7.068, 9.918, 12.61], [5.806, 4.697, 10.314], [5.42, 9.436, 10.6], [5.848, 6.997, 9.02], [1.526, 3.075, 7.124], [8.261, 9.441, 5.392], [9.167, 2.428, 10.868], [1.726, 1.472, 7.058], [9.748, 7.071, 11.907], [2.305, 6.549, 10.62], [8.939, 3.014, 6.039], [4.393, 4.19, 7.066], [9.164, 0.213, 7.516], [5.529, 4.785, 6.007], [4.055, 1.158, 10.608], [5.599, 0.946, 6.221], [9.341, 0.075, 5.898], [1.794, 7.468, 11.894], [7.541, 5.536, 7.577], [2.897, 3.779, 6.46], [4.79, 10.55, 13.829], [0.413, 10.182, 5.636], [8.28, 0.438, 8.836], [1.667, 5.109, 10.847], [4.138, 5.215, 8.298], [7.196, 8.347, 6.025], [3.766, 2.794, 12.843], [7.192, 7.714, 11.469], [0.324, 9.034, 10.37], [0.318, 8.305, 11.833], [1.579, 8.844, 9.349], [5.472, 2.862, 15.05], [1.435, 9.415, 7.876], [3.192, 10.084, 5.988], [8.231, 4.339, 5.335], [0.161, 9.167, 13.127], [5.116, 2.912, 7.761], [6.744, 0.899, 8.551], [8.553, 6.651, 9.597], [7.1, 5.345, 6.017], [7.702, 2.66, 7.062], [7.386, 6.855, 8.521], [2.871, 9.442, 10.103], [7.171, 6.848, 5.337], [1.187, 3.698, 10.194], [4.921, 5.804, 9.582], [3.07, 1.719, 11.827], [7.627, 2.91, 10.687], [4.261, 10.235, 9.836], [8.365, 6.66, 11.193], [6.933, 9.286, 11.129], [1.708, 10.411, 6.62], [7.702, 8.119, 7.554], [9.097, 1.572, 5.247], [6.07, 9.62, 13.915], [4.348, 5.048, 14.014], [4.488, 10.1, 8.217], [6.295, 1.896, 7.359], [1.795, 7.228, 9.25], [2.23, 0.632, 12.633], [5.653, 8.899, 6.042], [4.717, 10.113, 6.608], [10.487, 3.394, 6.549], [1.934, 2.594, 11.05], [4.942, 3.544, 13.722], [3.901, 6.443, 10.659], [4.457, 6.427, 22.522], [-0.132, 0.973, 16.782], [1.426, 6.536, 16.924], [5.896, 9.93, 20.995], [3.797, 4.712, 18.562], [6.203, 3.626, 12.73], [5.536, 9.907, 18.944], [9.271, 1.108, 18.464], [4.35, 8.145, 18.574], [3.04, 9.676, 18.274], [5.144, 0.99, 16.997], [5.014, 4.895, 16.92], [2.015, 6.429, 22.471], [0.646, 2.929, 20.99], [9.708, 9.929, 22.522], [4.781, 1.18, 20.704], [5.613, 6.41, 18.956], [6.191, 2.859, 16.912], [2.5, 1.295, 17.072], [10.03, 8.179, 20.707], [6.609, 10.076, 17.159], [4.782, 8.178, 20.708], [6.824, 6.195, 15.493], [10.032, 4.68, 20.706], [1.397, 10.099, 17.121], [2.015, 2.929, 22.463], [8.292, 9.743, 18.23], [8.562, 4.677, 22.099], [5.899, 2.929, 21.0], [6.939, 5.85, 17.454], [9.708, 6.428, 22.522], [9.647, 8.158, 18.569], [7.637, 1.436, 17.276], [4.781, 4.678, 20.708], [2.057, 1.176, 20.508], [9.567, 1.939, 12.311], [0.647, 6.43, 20.996], [2.016, 9.932, 22.468], [3.309, 4.676, 22.096], [7.266, 2.931, 22.478], [7.309, 4.674, 20.515], [7.074, 9.726, 15.197], [1.293, 2.858, 17.172], [4.896, 6.596, 15.24], [7.309, 1.184, 20.515], [5.37, 2.929, 18.802], [7.308, 8.178, 20.514], [4.456, 9.928, 22.519], [3.31, 1.177, 22.094], [0.028, 2.721, 18.756], [5.896, 6.427, 20.998], [7.679, 4.094, 17.326], [3.31, 8.177, 22.097], [7.266, 9.932, 22.468], [0.222, 10.019, 18.919], [2.059, 4.68, 20.509], [0.386, 6.573, 18.811], [8.561, 8.178, 22.098], [9.71, 2.927, 22.519], [10.03, 1.178, 20.704], [5.384, 8.156, 16.871], [3.088, 6.641, 18.342], [4.457, 2.926, 22.522], [2.205, 4.65, 17.079], [0.971, 2.864, 15.174], [3.915, 1.171, 18.567], [7.266, 6.43, 22.47], [0.263, 5.944, 15.494], [8.368, 7.169, 17.5], [2.059, 8.178, 20.513], [0.646, 9.929, 20.994], [8.562, 1.178, 22.098], [0.313, 8.346, 16.898], [2.926, 7.15, 15.516], [1.673, 4.807, 13.827], [1.661, 10.014, 15.196], [2.897, 2.941, 18.727], [2.993, 9.155, 13.696], [5.37, 8.085, 13.923], [0.159, 1.021, 14.107], [8.946, 7.54, 14.888]]}, "run_times": ["melt and quench of 2 cells with the learned potential PET-MAD, 64 runs (153 atoms): 1,863 to 4,908 s each on 4 vCPUs (AMD EPYC, Intel Xeon).", "r²SCAN relaxation, 128 runs (153 atoms): 119 to 816 s each on 16 vCPUs (AMD EPYC, Intel Xeon).", "HSE06 single point, 4 runs (153 atoms): 329 to 444 s each on 16 vCPUs (AMD EPYC)."]}